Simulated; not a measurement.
{"material": "amorphous SiO₂/largely crystalline HfO₂ with an oxide layer of 75% Pm and 25% Ce", "family": "dipole layers between amorphous silica and largely crystalline hafnia", "design": {"dopant": "Ce", "codopant": "Pm", "share": 75}, "added_cations_1e14_per_cm2": {"Ce": 1.81, "Pm": 5.44}, "method": "Learned potentials made this structure. NEP89 quenched the two films, and PET-MAD relaxed them, and then, with every mass set to 25 u, melted the middle of the stack at 5000 K, held it at 3200 K for 4.5 ps, cooled it to 1400 K in 9 ps and then to 100 K, and relaxed it. r²SCAN in our DFT code at 500 eV (PAW, Γ point, dipole correction) then relaxed it for up to 12 steps, towards 0.12 eV/Å. Atoms tagged 0 stayed where the potentials put them, and those tagged 2 moved as one body. The undoped stacks' and crystalline oxides' values were calculated beforehand in our DFT code, with the same PAW files. A threshold shift is the vacuum step of a blank, which is the same stack with a layer of HfO₂, less this stack's. The learned potential is poor for open 4f shells, so it melted La in place of Pm, and only the DFT relaxation tells the two apart. There Pm is trivalent, with its 4f electrons held in the core, so their levels are left out of the gap.", "check_against_measurements": "This method missed its check: for six elements, differences between mean shifts were 0.32 V off, where 0.25 was allowed and predicting no change gives 0.44. That supports a large change's direction, and not its size. The other quantities are unchecked. No measured shift was compared for Ce. No measured shift was compared for Pm.", "limits": "There is no silicon channel, gate metal or fixed charge, and the layer was put at the interface by hand. The potentials have no explicit long-range electrostatics. PET-MAD's energies favour large dipoles more than r²SCAN's do, so it probably exaggerates differences between layers. The slab's free faces can set its gap. The melt's height is fixed by an assumed volume for each oxide, which the added thickness mostly repeats.", "note": "This is one small glass. Its step scatters from glass to glass by 0.6 to 1.2 V, depending on the layer, so only the mean of many is a prediction. A state's shares are as our DFT code divides it among the atoms, and another division would give other shares.", "caution": "Some of these results are doubtful; see the notes after them.", "zero_of_the_shifts": "The blank only adds HfO₂ to HfO₂, which should shift nothing, yet its vacuum step lies 0.26 ± 0.05 V from that of the stack with no layer, for an unknown cause. So the zero of these shifts is unsure by about that much, and those from the blank were mostly more negative than the measured ones.", "threshold_shift_of_all_cells_V": {"mean": -0.546, "standard_error": 0.064, "cells": 127, "mean_from_the_stack_with_no_layer": -0.279}, "r2SCAN": {"vacuum_step_hafnia_less_silica_eV": -1.036, "slab_gap_eV": 1.303, "highest_filled_state_shares": {"O": 0.96, "Si": 0.0, "Hf": 0.04, "Pm": 0.0, "Ce": 0.0}, "lowest_empty_state_shares": {"O": 0.04, "Si": 0.0, "Hf": 0.0, "Pm": 0.0, "Ce": 0.95}, "threshold_shift_V": 0.01, "largest_force_left_eV_per_angstrom": 0.822, "dopants": {"Ce": {"effective_coordination_number": 4.28, "oxygen_bond_angstrom": 2.188, "share_of_its_oxygens_on_Si": 0.33, "share_of_its_oxygens_on_Hf": 0.44}, "Pm": {"effective_coordination_number": 5.02, "oxygen_bond_angstrom": 2.366, "share_of_its_oxygens_on_Si": 0.29, "share_of_its_oxygens_on_Hf": 0.67}}, "Si_O_Si_bridges": 44, "oxygens_on_one_Si": 8, "O_O_bonds": 0}, "structure_from_the_learned_potentials": {"cell_angstrom": [10.5, 10.5, 29.0], "elements": "O Si O Si O O O O O O Si O Si O O O O Si O Si O O O Si O O Si O O O O Si Si Si O O Si O Si O O O O O O O Si Si Si O Si O Si Si O Si O O O O Si O Si Si O O O O O O Si O O Hf O O O O O O O Hf O O Hf O O Hf Hf Hf Hf O O O O O Hf O O O O O Hf O Hf Hf Hf O Hf O Hf Hf O O O Hf O Hf Hf O O O O Hf O O O O O O Hf O O Hf O O Hf O O Hf Hf O O O Pm O O O Ce O O O O O O Pm O O Pm O Pm Pm Ce O Pm", "tags": "100011000101101101011011100110011111000111001110001001111000010000000100112112122211122211122211212112212121122112112112212212222112221121122211111111111111111111111", "positions_angstrom": [[1.234, 3.13, 10.008], [8.499, 0.38, 6.241], [6.005, 5.307, 7.834], [9.253, 5.872, 6.776], [6.319, 2.068, 11.833], [6.966, 3.644, 9.666], [2.183, 1.842, 8.022], [8.112, 10.235, 7.684], [0.698, 2.908, 6.102], [6.247, 9.179, 9.464], [9.8, 2.844, 6.949], [0.613, 6.509, 9.755], [0.984, 1.82, 9.087], [5.594, 0.103, 7.215], [2.732, 2.522, 14.78], [10.004, 10.108, 12.022], [1.512, 9.627, 7.691], [6.133, 9.058, 11.126], [10.091, 1.973, 8.285], [9.527, 6.727, 9.628], [4.467, 3.999, 9.738], [7.318, 10.379, 5.229], [6.963, 1.119, 9.431], [3.878, 4.688, 11.065], [7.538, 9.535, 11.818], [7.854, 5.862, 5.944], [1.434, 7.113, 5.927], [2.162, 10.014, 12.188], [2.61, 8.265, 9.68], [1.994, 0.681, 5.662], [9.397, 4.352, 7.315], [8.994, 8.814, 11.918], [0.898, 0.287, 11.629], [1.322, 3.238, 11.606], [3.928, 7.201, 13.498], [4.956, 9.925, 11.748], [5.011, 2.874, 6.026], [5.503, 6.865, 5.726], [4.252, 7.87, 5.734], [8.916, 5.378, 10.312], [1.443, 7.43, 12.038], [0.955, 0.528, 10.029], [9.069, 6.907, 8.04], [4.816, 9.271, 5.018], [9.13, 8.041, 10.471], [3.0, 5.903, 10.576], [9.122, 4.309, 11.501], [2.5, 8.381, 8.082], [2.096, 2.129, 6.418], [8.59, 2.023, 6.219], [1.891, 7.072, 10.553], [5.71, 4.23, 5.445], [5.738, 3.947, 8.71], [5.318, 6.633, 12.898], [8.735, 2.723, 11.118], [7.207, 2.279, 10.526], [0.206, 4.307, 12.049], [1.685, 7.072, 7.546], [0.053, 6.23, 5.808], [9.991, 10.393, 5.935], [1.025, 9.971, 6.16], [4.926, 5.13, 12.235], [6.66, 10.376, 8.397], [6.28, 5.552, 6.232], [3.852, 8.416, 7.201], [5.303, 1.534, 5.144], [3.381, 3.003, 5.992], [5.571, 2.79, 7.571], [1.128, 8.597, 5.332], [1.068, 1.802, 12.31], [5.718, 0.02, 5.592], [2.946, 6.941, 5.241], [0.248, 9.101, 16.473], [6.31, 6.442, 16.308], [6.363, 9.391, 22.162], [2.98, 0.479, 18.067], [8.649, 8.089, 19.035], [6.361, 4.144, 22.163], [9.992, 0.887, 17.982], [8.114, 3.818, 23.974], [8.113, 9.069, 23.975], [4.611, 5.258, 22.457], [2.896, 3.648, 11.953], [4.738, 4.895, 16.439], [9.796, 1.626, 19.874], [9.862, 9.392, 22.159], [1.12, 1.376, 23.922], [8.112, 0.007, 22.449], [9.207, 2.583, 16.775], [4.342, 9.452, 18.124], [7.632, 3.981, 19.135], [9.865, 1.418, 21.968], [4.614, 1.376, 23.921], [2.86, 4.145, 22.164], [1.124, 5.486, 20.342], [8.416, 4.009, 15.602], [4.614, 0.006, 22.45], [5.624, 7.959, 17.271], [1.11, 3.816, 23.982], [0.738, 3.094, 16.77], [6.494, 5.496, 18.18], [6.362, 6.668, 21.972], [2.862, 7.922, 23.554], [8.233, 5.614, 20.279], [2.862, 2.669, 23.549], [1.263, 7.527, 17.089], [9.863, 2.672, 23.55], [8.052, 2.666, 20.514], [2.658, 1.445, 19.844], [1.108, 9.069, 23.976], [1.112, 5.256, 22.456], [9.972, 6.793, 19.731], [7.561, 2.216, 17.954], [2.865, 1.422, 21.962], [8.166, 0.171, 20.286], [1.124, 4.179, 18.463], [4.608, 3.816, 23.978], [4.483, 4.524, 18.459], [2.768, 6.86, 19.917], [9.866, 4.141, 22.163], [8.105, 1.379, 23.919], [9.581, 3.607, 18.668], [1.118, 6.628, 23.926], [1.111, 0.008, 22.448], [4.484, 5.598, 20.207], [2.867, 6.672, 21.969], [2.861, 9.396, 22.167], [9.862, 6.668, 21.972], [8.114, 6.628, 23.927], [1.194, 6.729, 15.221], [6.495, 1.242, 19.726], [6.361, 1.418, 21.963], [4.614, 9.066, 23.975], [6.363, 7.92, 23.554], [4.565, 0.507, 20.255], [3.031, 3.162, 18.592], [9.863, 7.924, 23.551], [6.212, 10.275, 18.291], [2.984, 8.455, 16.991], [6.36, 2.671, 23.547], [8.114, 5.258, 22.454], [4.613, 6.625, 23.931], [5.678, 3.162, 19.358], [8.856, 1.163, 15.426], [8.536, 9.609, 17.166], [8.103, 7.212, 16.137], [9.223, 7.882, 13.19], [8.317, 4.634, 12.843], [3.91, 4.085, 14.592], [2.676, 5.753, 18.194], [1.164, 7.925, 19.276], [1.033, 2.759, 19.943], [6.178, 6.263, 14.229], [1.078, 0.304, 20.349], [5.372, 2.689, 14.294], [1.558, 0.775, 16.28], [10.496, 5.98, 17.938], [2.922, 10.142, 14.689], [9.355, 6.073, 14.574], [4.202, 8.285, 19.697], [6.523, 7.444, 19.73], [3.977, 0.948, 12.987], [2.134, 8.325, 13.852], [5.941, 7.49, 11.666], [7.63, 2.534, 13.813]]}, "structure_after_r2SCAN": {"cell_angstrom": [10.5, 10.5, 29.0], "elements": "O Si O Si O O O O O O Si O Si O O O O Si O Si O O O Si O O Si O O O O Si Si Si O O Si O Si O O O O O O O Si Si Si O Si O Si Si O Si O O O O Si O Si Si O O O O O O Si O O Hf O O O O O O O Hf O O Hf O O Hf Hf Hf Hf O O O O O Hf O O O O O Hf O Hf Hf Hf O Hf O Hf Hf O O O Hf O Hf Hf O O O O Hf O O O O O O Hf O O Hf O O Hf O O Hf Hf O O O Pm O O O Ce O O O O O O Pm O O Pm O Pm Pm Ce O Pm", "tags": "100011000101101101011011100110011111000111001110001001111000010000000100112112122211122211122211212112212121122112112112212212222112221121122211111111111111111111111", "positions_angstrom": [[1.193, 3.238, 9.883], [8.499, 0.38, 6.241], [6.005, 5.307, 7.834], [9.253, 5.872, 6.776], [6.32, 2.128, 11.884], [6.868, 3.678, 9.76], [2.183, 1.842, 8.022], [8.112, 10.235, 7.684], [0.698, 2.908, 6.102], [6.062, 9.292, 9.465], [9.8, 2.844, 6.949], [0.548, 6.881, 9.906], [0.999, 1.836, 9.097], [5.594, 0.103, 7.215], [2.373, 2.497, 14.281], [9.849, 10.276, 11.823], [1.512, 9.627, 7.691], [5.909, 9.127, 11.108], [10.091, 1.973, 8.285], [9.466, 6.93, 9.615], [4.318, 4.009, 9.525], [7.318, 10.379, 5.229], [7.023, 1.138, 9.464], [3.816, 4.666, 10.896], [7.318, 9.582, 11.804], [7.854, 5.862, 5.944], [1.434, 7.113, 5.927], [1.93, 10.556, 12.818], [2.778, 8.288, 9.644], [1.994, 0.681, 5.662], [9.397, 4.352, 7.315], [8.836, 9.001, 11.674], [0.759, 0.519, 11.769], [1.254, 3.383, 11.473], [3.996, 6.754, 13.437], [4.687, 9.869, 11.845], [5.011, 2.874, 6.026], [5.503, 6.865, 5.726], [4.252, 7.87, 5.734], [8.872, 5.565, 10.278], [1.794, 7.905, 12.035], [1.2, 0.638, 10.178], [9.069, 6.907, 8.04], [4.816, 9.271, 5.018], [8.901, 8.323, 10.181], [2.841, 5.891, 10.628], [9.201, 4.478, 11.417], [2.5, 8.381, 8.082], [2.096, 2.129, 6.418], [8.59, 2.023, 6.219], [1.945, 7.245, 10.593], [5.71, 4.23, 5.445], [5.738, 3.947, 8.71], [5.363, 6.471, 12.586], [8.732, 2.917, 11.074], [7.244, 2.311, 10.568], [0.315, 4.634, 11.838], [1.685, 7.072, 7.546], [0.053, 6.23, 5.808], [9.991, 10.393, 5.935], [1.025, 9.971, 6.16], [5.071, 5.024, 11.849], [6.66, 10.376, 8.397], [6.28, 5.552, 6.232], [3.852, 8.416, 7.201], [5.303, 1.534, 5.144], [3.381, 3.003, 5.992], [5.571, 2.79, 7.571], [1.128, 8.597, 5.332], [0.617, 2.1, 12.224], [5.718, 0.02, 5.592], [2.946, 6.941, 5.241], [-0.016, 9.639, 15.82], [6.504, 6.795, 15.671], [6.259, 10.129, 21.405], [2.887, 0.969, 17.297], [8.43, 8.764, 18.37], [6.257, 4.882, 21.406], [10.035, 1.538, 17.153], [8.009, 4.556, 23.217], [8.009, 9.807, 23.218], [4.507, 5.996, 21.7], [2.877, 3.604, 11.819], [4.669, 5.355, 15.833], [9.685, 2.312, 19.151], [9.758, 10.13, 21.401], [1.016, 2.114, 23.164], [8.008, 0.745, 21.691], [9.185, 3.235, 16.117], [4.346, 9.996, 16.738], [7.583, 4.64, 18.311], [9.761, 2.155, 21.21], [4.51, 2.114, 23.164], [2.755, 4.883, 21.407], [0.999, 6.187, 19.598], [7.917, 4.886, 15.741], [4.509, 0.744, 21.692], [5.536, 8.417, 16.178], [1.006, 4.554, 23.224], [0.668, 3.936, 15.957], [6.316, 6.218, 17.632], [6.258, 7.406, 21.215], [2.758, 8.66, 22.796], [8.132, 6.256, 19.524], [2.757, 3.407, 22.792], [0.99, 8.076, 16.458], [9.758, 3.409, 22.792], [7.941, 3.403, 19.777], [2.593, 2.001, 19.042], [1.004, 9.807, 23.218], [1.008, 5.994, 21.699], [9.783, 7.472, 19.065], [7.664, 2.604, 17.387], [2.76, 2.16, 21.204], [8.109, 0.855, 19.528], [1.044, 4.841, 17.85], [4.504, 4.554, 23.22], [4.388, 5.185, 17.833], [2.682, 7.626, 19.151], [9.761, 4.879, 21.405], [8.001, 2.117, 23.162], [9.57, 4.16, 18.02], [1.014, 7.366, 23.168], [1.007, 0.746, 21.691], [4.374, 6.342, 19.524], [2.763, 7.41, 21.212], [2.756, 10.134, 21.41], [9.758, 7.406, 21.214], [8.01, 7.366, 23.17], [1.215, 7.09, 14.728], [6.406, 1.88, 18.991], [6.256, 2.156, 21.206], [4.509, 9.804, 23.218], [6.259, 8.658, 22.796], [4.484, 1.256, 19.569], [2.956, 3.773, 17.773], [9.758, 8.662, 22.794], [6.107, 10.77, 17.535], [2.72, 8.905, 16.002], [6.256, 3.409, 22.79], [8.01, 5.996, 21.697], [4.508, 7.363, 23.174], [5.653, 3.782, 18.481], [8.494, 2.062, 14.718], [8.366, 10.242, 16.615], [8.15, 7.853, 15.578], [9.217, 7.918, 12.748], [8.553, 4.873, 12.82], [3.118, 4.377, 14.629], [2.559, 6.397, 17.506], [1.005, 8.59, 18.532], [1.011, 3.379, 19.235], [6.5, 6.245, 13.699], [0.974, 0.946, 19.586], [4.804, 3.23, 14.143], [1.327, 1.047, 15.704], [10.274, 6.573, 17.28], [4.02, 10.482, 14.74], [9.464, 6.477, 14.308], [4.07, 8.903, 18.498], [6.265, 8.122, 18.98], [4.138, 1.32, 12.945], [2.818, 8.608, 13.743], [5.71, 7.522, 11.41], [7.006, 3.502, 13.742]]}, "notes_on_the_results": {"known_limit": "Where our DFT code holds a lanthanide's 4f shell in the core, it uses pslibrary's PAW files with an added f projector. That projector was set by agreement with VASP, so a repeat in VASP isn't wholly independent. "}, "run_times": ["melt and quench of 2 cells with the learned potential PET-MAD, 64 runs (165 atoms): 2,588 to 6,067 s each on 4 vCPUs (AMD EPYC, Intel Xeon).", "r²SCAN relaxation in our DFT code, 128 runs (165 atoms): 529 to 2,604 s each on 16 vCPUs (AMD EPYC, Intel Xeon).", "HSE06 single point in our DFT code, 4 runs (165 atoms): 817 to 1,322 s each on 16 vCPUs (AMD EPYC, Intel Xeon)."]}